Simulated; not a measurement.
{"formula": "SrCrF4", "space_group": "I4/mcm", "property": "quasiparticle band gap", "method": {"name": "G₀W₀ from r²SCAN, without phonons or spin–orbit coupling, but for the values that name the coupling", "program": "VASP 6.6.1", "known_error": "In our tests on 16 magnetic insulators of 3d metals, G₀W₀ from r²SCAN missed the measured gap, mostly an optical one, by 0.35 eV on average and by 1.1 at worst, and was usually too narrow."}, "notes": ["The d orbitals of Cr are filled as in the ground state, but neither r²SCAN nor G₀W₀ has a U.", "The least direct gap is taken within one spin.", "Excitations within a partly filled d shell can absorb light far below this gap.", "VASP gives the quasiparticle levels, in the ground state's magnetic order, and our own scripts extrapolate them in k-points and basis and interpolate them between k-points.", "Coordinates of k are in the reciprocal axes of the conventional cell.", "The remaining notes are on the crystal's structure and ground state.", "r²SCAN+U can choose the wrong magnetic order, or give one to a crystal that really has none.", "With a U, an order of the d orbitals can distort a crystal far more than it really does."], "caution": "The crystal's structure or ground state is in some doubt; see the notes after the results.", "values": {"band_gap_eV": 5.54, "gap_type": "between opposite spins", "valence_top_at": "zone-boundary point k = (0, 0, 1)", "conduction_bottom_at": "Γ", "least_direct_gap_eV": 6.13, "least_direct_gap_at": "Γ", "numerical_error_eV": 0.08, "band_gap_with_spin_orbit_eV": 5.55, "band_gap_in_r²SCAN_eV": 2.67, "distance_between_the_two_spins'_valence_tops_eV": 4.61, "distance_between_the_two_spins'_conduction_bottoms_eV": 0.59, "quasiparticle_weight_at_valence_top": 0.77, "quasiparticle_weight_at_conduction_bottom": 0.86}, "structure": {"cell": {"a": 5.688, "c": 10.878}, "sites": [["Sr", "4a", 0, 0, 0.25], ["Cr", "4d", 0, 0.5, 0.5], ["F", "16l", 0.176, 0.676, 0.126]], "relaxed_in": "r²SCAN+U (U = 1 eV on Cr)", "starting_structure": "a calculated one from the Materials Project"}, "ground_state": {"method": "r²SCAN+U", "program": "our DFT code", "energy_above_hull_meV_per_atom": 0, "band_gap_eV": 3.21, "magnetic_order": "ferromagnetic", "kind_of_order_is_decided_in_this_method": false}, "notes_on_the_results": {"notes": ["The valence top is in the majority spin, and the conduction bottom in the other.", "The valence top of the majority spin lies 4.61 eV above the other spin's, and the conduction bottom of the minority spin lies 0.59 eV below the other spin's. The two bottoms lie 0.05 eV apart in r²SCAN+U and 0.04 eV apart in r²SCAN (with the other spin's lower).", "By their charge within the atoms' spheres, the states at the top are 76% Cr d, and those at the bottom 15% Cr d. Those at the other spin's bottom are 19% Cr d. At the bottom and the other spin's bottom, most of the charge lies between the spheres. At the k-points that were calculated, the lowest empty level with 35% or more of its charge in d orbitals lies 1.21 eV above the bottom. It has 81% in them, with most on Cr. In r²SCAN a d level is the lowest. The bands are mixed, so counting d levels from another share moves G₀W₀'s margin, to 1.06 eV from 30%. In these runs r²SCAN's own gap is 2.67 eV, and these two states lie 2.71 eV apart in it. The electrons' permittivity ε∞, in the RPA on r²SCAN's orbitals, is 2.2 on the finest mesh. The quasiparticles' weights Z are 0.77 at the top and 0.86 at the bottom.", "Convergence: meshes of 4 and 16 k-points, with the screening and the empty bands cut off at 100 eV, put the two edge states 5.35 eV apart. Extrapolating the mesh changes that by 0.00 eV, and extrapolating the basis by +0.19 eV. These steps are numerical, and only their sum is G₀W₀'s gap. The basis's effect was found on a coarse mesh, with cutoffs of up to 330 eV, and carried to these states by a fit on their orbitals. The gap's numerical error is about ±0.08 eV, mostly from the basis. The error of the conduction bottoms' distance is about ±0.08 eV.", "With spin–orbit coupling and the spins along c, the gap is 5.55 eV, the two spins' conduction bottoms lie 0.58 eV apart and the lowest empty d level lies 1.20 eV above the bottom. The shifts are those of like states in self-consistent r²SCAN+U, at the edges' k-points and others near them in energy. That run has a U of 4 eV, starts from the collinear filling of the d orbitals, and tries no other.", "The remaining notes are on the crystal's structure and ground state.", "The crystal's relaxation moved far from the starting structure.", "Learned potentials relaxed some other structures of this formula and put them higher, and DFT didn't calculate them, so one may still be lower.", "The lowest calculated mixture of competing phases rests on the fitted energy of Cr, with which that metal's compounds are usually off by 0.1 eV for each of its atoms, and seldom by over 0.3. Alloys and other metal-rich compounds of Cr are left out in r²SCAN+U, and one of them might lower the mixture.", "The magnetic order is undecided, since the lowest states are too close to rank with confidence.", "The gap depends on the order: in r²SCAN+U and on the same k-points, another state, with opposed spins and no net moment, has a gap that is 0.18 eV wider."]}, "run_times": {"this_property": ["VASP, G₀W₀@r²SCAN quasiparticle energies with ground states in r²SCAN+U and r²SCAN, 2 runs (12 atoms, 448 bands, 100 eV screening cutoff, spin-polarised): 3.9 min (4 k-points) and 12 min (16 k-points) on 16 vCPUs (AMD EPYC).", "VASP, G₀W₀@r²SCAN quasiparticle energies with ground states in r²SCAN+U and r²SCAN, 2 runs (12 atoms, 4 k-points, spin-polarised): 27 min (1,728 bands, 260 eV screening cutoff) and 59 min (2,432 bands, 330 eV screening cutoff) on 32 vCPUs (AMD EPYC).", "VASP, r²SCAN+U band energies with and without spin–orbit coupling, including ground states in r²SCAN+U and r²SCAN (12 atoms, 4 k-points, spin-polarised): 6.8 min on 16 vCPUs (AMD EPYC).", "Together these used 51 vCPU-hours."]}}